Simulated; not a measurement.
{"formula": "Ti3AuC", "space_group": "Cmcm", "property": "Bader charges", "method": {"name": "r²SCAN, with Bader's analysis of the density", "program": "our DFT code", "known_error": "In our tests on over 100 crystals, our DFT code's and VASP's mean charges of an element differed by 0.01 e in the median, and by about 0.3 e at most, in perchlorates, where our DFT code's match a calculation with all the electrons."}, "notes": ["Sites are numbered by element in the order of the structure's list, and are given only where an element's atoms differ by 0.05 e or more.", "A Bader charge is not an oxidation state: in a salt it's usually smaller, and in an alloy it also counts how the atoms share the space.", "Our own script averages the atoms' charges, and gives any maximum of the density on a bond between two like atoms of a non-metal or metalloid to those atoms.", "Electrons between the atoms, as in an electride, count as an atom's unless the density has a maximum there.", "The values leave out spin–orbit coupling."], "structure": {"cell": {"a": 3.114, "b": 11.107, "c": 8.423}, "sites": [["Ti", "4c", 0, 0.0415, 0.25], ["Ti", "8f", 0, 0.3773, 0.0482], ["Au", "4c", 0, 0.7467, 0.25], ["C", "4a", 0, 0, 0]], "relaxed_in": "r²SCAN", "starting_structure": "a guess, made by putting other elements into another crystal's structure, and relaxing or resizing it with learned potentials"}, "values": {"mean_charges_e": {"Ti": 1.39, "Au": -2.0, "C": -2.18}, "charges_of_unlike_sites_e": {"Ti1": 1.25, "Ti2": 1.46}, "mean_basin_volumes_Å3": {"Ti": 10.7, "Au": 27.0, "C": 13.8}}, "ground_state": {"method": "r²SCAN", "program": "our DFT code", "energy_above_hull_meV_per_atom": 29, "magnetic_order": "none"}, "notes_on_the_results": {"notes": ["The remaining notes are on the crystal's structure and ground state.", "The crystal lies 29 meV per atom above another structure of this formula, one from Alexandria in space group Pm-3m."]}, "run_times": {"this_property": ["Our DFT code, r²SCAN single point with Bader charges (10 atoms, 648 k-points): 32 s on 4 vCPUs (AMD EPYC)."]}}